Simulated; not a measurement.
{"formula": "Te2O3F2", "space_group": "P-1", "property": "doping limits", "method": {"name": "r²SCAN+rVV10 supercells of the charged native defects, at one k-point, corrected for their size, and set against HSE06's band edges", "program": "VASP 6.6.1, with our DFT code for the band edges and the permittivity, and pydefect 0.10.1 for the correction", "known_error": "Where two crystals' limits differed by 0.75 eV or more, the one with the lower value had reached the higher measured carrier density in 26 of 26 p-type pairs, mostly against three oxides, and 36 of 47 n-type ones, and in wide gaps the limits can be too hopeful by 0.7 eV or more."}, "notes": ["The limits are from vacancies of Te, O and F; interstitial Te, O and F; the antisites F on O, F on Te, O on Te, Te on F, Te on O and O on F. Net charges are in brackets, with any spin. With its electrons paired, each is taken at its usual charges, or, if it has none, at growing charges of both signs, up to one that is too great for it, and beyond 4 only as far as its ions' full charges lead. Unpaired electrons are tried where one of those states has a level for them. A listed state needn't be the defect's stable one anywhere in the gap, and at a high charge may include carriers that the host traps beside it. The supercell has 70 atoms, and its images lie 9.9 Å apart. There, at one mean-value k-point, away from Γ, VASP relaxed 149 defect structures with PBEsol, and then, with r²SCAN+rVV10, each defect's best at each charge that it held. A relaxation stops, often at its first step in the second functional, once it is predicted to gain under 4 meV more in the first or 8 meV in the second, and that gain is counted. One that runs out of steps may have up to 50 meV left. The size correction (after Kumagai and Oba) uses a static permittivity of 8 to 21 by axis.", "A limit is the Fermi level at which the first of these native defects costs nothing, and says nothing of whether a dopant dissolves or is shallow. The growth may be as rich in F as the element is at 0 K, and isn't limited by the hot gas.", "The remaining notes are on the crystal's structure and ground state.", "The gap in r²SCAN+rVV10 is typically 20 to 30% too narrow, by our tests."], "caution": "Some of these results are doubtful; see the notes after them.", "structure": {"cell": {"a": 5.073, "b": 6.225, "c": 6.821, "alpha": 98.32, "beta": 110.6, "gamma": 92.58}, "sites": [["Te", "2i", 0.1189, 0.4026, 0.2151], ["Te", "2i", 0.364, 0.0279, 0.7552], ["O", "2i", 0.0104, 0.8726, 0.7044], ["O", "2i", 0.14, 0.6838, 0.0665], ["O", "2i", 0.3874, 0.1504, 0.0699], ["F", "2i", 0.1762, 0.4606, 0.708], ["F", "2i", 0.3897, 0.8019, 0.5224]], "relaxed_in": "r²SCAN+rVV10", "starting_structure": "a calculated one from the Materials Project"}, "values": {"host_band_gap_eV": 4.66, "p_type_limit_above_valence_band_eV": 1.78, "n_type_limit_below_conduction_band_eV": 1.34, "growth_for_these_limits": "the best for each doping"}, "ground_state": {"method": "r²SCAN+rVV10", "program": "our DFT code", "energy_above_hull_meV_per_atom": 0, "magnetic_order": "none"}, "notes_on_the_results": {"notes": ["Aligned by the mean electrostatic potential, HSE06's valence-band top lies 0.54 eV below r²SCAN+rVV10's, and its conduction-band bottom 0.32 eV above r²SCAN+rVV10's, whose gap is 3.80 eV with the supercell's settings. These values leave out spin–orbit coupling, which narrows the ground state's gap by 0.06 eV. The chemical potentials are bounded by the crystal's competing phases, calculated in our DFT code with r²SCAN+rVV10 at 0 K, and by O₂ at 1000 K and 1 bar, with free energies from CODATA and the NIST-JANAF tables. Any lower form of its own formula is ignored.", "p-type limit: 1.78 eV, counted from the valence-band top into the gap. With the Fermi level there, F on O (+) costs nothing. This is in the growth that favours p-type doping most, with chemical potentials, counted from the elements at 0 K, of −1.16 eV for Te, −1.10 eV for O and −2.67 eV for F, in equilibrium with O₂ gas at 1000 K and 1 bar and solid TeO₂ from the Materials Project.", "In that growth, with the Fermi level at the valence-band top, the formation energies, in the order in which the donors would pin it, are −1.78 eV for F on O (+), −1.31 eV for the F vacancy (+), −2.51 eV for the O vacancy (2+), −5.76 eV for Te on O (6+), −5.22 eV for interstitial Te (6+), −4.21 eV for Te on F (5+), −3.30 eV for interstitial Te (4+), −4.08 eV for Te on O (5+, spin 1/2), −3.16 eV for Te on O (4+), −3.58 eV for interstitial Te (5+, spin 1/2), −2.33 eV for Te on F (4+, spin 1/2), −1.52 eV for Te on F (3+), −0.34 eV for interstitial F (+), −1.00 eV for Te on O (3+, spin 1/2), −0.65 eV for interstitial Te (3+, spin 1/2), 0.31 eV for the O vacancy (+, spin 1/2), 0.76 eV for Te on F (2+, spin 1/2), 0.79 eV for Te on O (2+), 3.34 eV for F on Te (3+), 4.19 eV for F on Te (2+, spin 1/2), 2.18 eV for Te on F (+), 3.16 eV for Te on O (+, spin 1/2), 4.72 eV for F on Te (+) and 4.94 eV for O on Te (+, spin 1/2). For a lower form of F on Te (3+), O on Te (2+) and O on Te (4+) there is only a rough estimate from PBEsol, by which each would pin the Fermi level later. F on O (+) has 1 Te at 1.95 Å, where O had 2 Te at 1.89 to 2.16 Å (of which 1 Te is now 2.57 Å away).", "n-type limit: 1.34 eV, counted from the conduction-band bottom into the gap. With the Fermi level there, O on F (−) costs nothing. This is in the growth that favours n-type doping most, with chemical potentials, counted from the elements at 0 K, of 0.00 eV for Te, −1.75 eV for O and −2.86 eV for F, in equilibrium with elemental Te and solid TeOF₂ from the Materials Project.", "In that growth, with the Fermi level at the conduction-band bottom, the formation energies, in the order in which the acceptors would pin it, are −1.34 eV for O on F (−), −4.55 eV for the Te vacancy (4−), −5.18 eV for F on Te (5−), −0.77 eV for interstitial F (−), −2.87 eV for F on Te (4−, spin 1/2), −0.55 eV for the F vacancy (−), −1.58 eV for the Te vacancy (3−, spin 1/2), −1.79 eV for O on Te (4−), −2.10 eV for O on Te (6−), −1.69 eV for O on Te (5−, spin 1/2), −0.65 eV for interstitial O (2−), −2.21 eV for O on Te (7−, spin 1/2), 0.06 eV for Te on F (3−), 0.07 eV for F on Te (3−), 0.20 eV for O on Te (3−, spin 1/2), 0.35 eV for Te on O (3−, spin 1/2), 0.58 eV for Te on F (2−, spin 1/2), 1.01 eV for Te on O (2−), 1.02 eV for Te on F (−), 2.83 eV for O on Te (2−), 1.42 eV for interstitial O (−, spin 1/2), 3.23 eV for F on Te (2−, spin 1/2), 2.38 eV for Te on O (−, spin 1/2), 4.84 eV for F on Te (−) and 5.58 eV for O on Te (−, spin 1/2). Where a defect costs more at a greater charge, by these energies it never takes that charge with the Fermi level in the gap. For a lower form of O on Te (6−) and Te on O (4−) there is only a rough estimate from PBEsol, by which each would pin the Fermi level later. O on F (−) has 1 Te at 1.84 Å, where F had 1 Te at 1.94 Å, and lies 0.3 Å off the site.", "HSE06 often falls short in a gap this wide. DD-RSH-CAM, a hybrid whose exact exchange follows the crystal's screening in r²SCAN, puts the band edges 5.8 eV apart, by our DFT code and without spin–orbit coupling. In oxides that is often 0.5 eV or more too wide. With its edges in place of HSE06's, the same defects would give a p-type limit of 2.57 eV and an n-type limit of 1.72 eV. In our tests on four oxides and nitrides, published n-type limits lay within about 0.2 eV of DD-RSH-CAM's, and three p-type ones between the two hybrids'."]}, "run_times": {"this_property": ["Our DFT code, r²SCAN single point (14 atoms, 48 k-points): 10 s on 4 vCPUs (AMD EPYC).", "Our DFT code, r²SCAN single point (14 atoms, 210 k-points): 9 s on 16 vCPUs (AMD EPYC).", "Our DFT code, r²SCAN single point with band energies, 2 runs (14 atoms): 8 s (112 k-points, bands at 4 k-points) and 11 s (48 k-points, bands at 179 k-points) on 16 vCPUs (AMD EPYC).", "Our DFT code, r²SCAN single point with band energies, 2 runs (14 atoms, 48 k-points): 11 s (bands at 15 k-points) and 12 s (bands at 38 k-points) on 4 vCPUs (AMD EPYC).", "Our DFT code, HSE06 single point with band energies (14 atoms, 36 k-points, bands at 6 k-points): 83 s on 16 vCPUs (AMD EPYC).", "Our DFT code, r²SCAN DFPT Γ-point phonons, permittivity and Born charges with their ground state (14 atoms, 48 k-points, further k-points of its own for the field's response): 34 s on 16 vCPUs (AMD EPYC).", "pydefect, finite-size charge corrections, 200 runs: 1 to 4 s each on 4 vCPUs, summing to 8.6 min.", "Our DFT code, r²SCAN DFPT permittivity and Born charges with their ground state (14 atoms, 48 k-points, further k-points of its own for the field's response): 13 s on 16 vCPUs (AMD EPYC).", "Our DFT code, RPA@r²SCAN dielectric matrix at one q-point with its ground state (14 atoms, 4 k-points, 828 empty bands, 150 eV screening cutoff): 24 s on 16 vCPUs (AMD EPYC).", "Our DFT code, DD-RSH-CAM single point (14 atoms, 36 k-points): 62 s on 16 vCPUs (AMD EPYC).", "Our DFT code, DD-RSH-CAM's screened stand-in single point with band energies (14 atoms, 36 k-points, bands at 6 k-points): 98 s on 16 vCPUs (AMD EPYC).", "Its runs, timed or not, include those on the perfect crystal, and any on an element, but not those behind its hull of competing phases."]}}